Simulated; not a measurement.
{"formula": "Sc2VFe3", "space_group": "P6_3/mmc", "property": "magnetocrystalline anisotropy and orbital moments", "method": {"name": "r²SCAN with spin–orbit coupling, in the projected form, by second variation, summed by tetrahedra, without the spins' canting", "program": "dft", "known_error": "On 20 ferromagnetic metals in our tests, given their measured structures and orders, it had the measured easy direction for 16 and the anisotropy constant within a factor of two for 10, but another order can reverse its sign. r²SCAN has no unique form for spins that can tilt. On 60 random magnets with small cells, in the DFT code but with smearing, older PAW data and coarser k-meshes, the spin–orbit part in its multicollinear form, which we trust less, differed from the projected form's by a median of 21%, and had the other sign for 6."}, "notes": ["In the calculated order, spins are parallel out to 2.47 Å, and opposed in all of the Fe–V pairs at 2.54 Å and in none of the Fe–Fe pairs at 2.63 Å. The real crystal's pattern can be another.", "The anisotropy field is 2K/M, the magnetic hardness is √(K/μ₀M²), and the bound on the energy product is for a coercivity as large as that field.", "The anisotropy is for 0 K, and includes the dipolar energy. We haven't tested the orbital moments against measurements.", "The remaining notes are on the crystal's structure and ground state.", "r²SCAN puts the magnetic metals Cr, Fe and Co too low in energy beside many of their compounds, so one that has been made can seem unstable, most of all where that element is among its competing phases.", "r²SCAN can give a metal moments that are too large, or that the real one lacks, and can choose the wrong order."], "values": {"anisotropy_constant_MJ_per_m3": 0.14, "anisotropy_energy_meV_per_magnetic_atom": 0.02, "easy_axis": "c", "direction_is_clear_of_the_k_point_error": true, "anisotropy_field_T": 1.1, "magnetic_hardness_parameter": 1.26, "bound_on_the_energy_product_kJ_per_m3": 22, "spin_magnetisation_T": 0.33, "orbital_moments_μB": {"spins along c": {"Sc": -0.004, "V": -0.016, "Fe": 0.048}, "spins along a": {"Sc": -0.007, "V": -0.026, "Fe": 0.043}}}, "structure": {"cell": {"a": 5.098, "c": 8.135}, "sites": [["Sc", "4f", "1/3", "2/3", 0.0646], ["V", "2a", 0, 0, 0], ["Fe", "6h", 0.8282, 0.6564, 0.25]], "relaxed_in": "r²SCAN", "starting_structure": "a calculated one from the Alexandria database"}, "ground_state": {"method": "r²SCAN", "program": "dft", "energy_above_hull_meV_per_atom": 5, "magnetic_order": "ferrimagnetic"}, "notes_on_the_results": {"notes": ["Spin–orbit coupling is added to the collinear state by second variation. In r²SCAN the spin moments within atomic spheres are Sc −0.55, V −1.91, Fe 2.42 μB. The magnetic atoms are taken to be those of V and Fe.", "The easy axis is c. Spins at right angles to it, along a, cost 0.0200 meV per magnetic atom more, so K = 0.140 MJ/m³, to within about 0.004 from the k-points and how they are summed.", "In meV per magnetic atom, the energy along a less that along c is made of +0.097 from spin–orbit coupling in second variation with smearing, +0.000 from removing the smearing and −0.077 from the dipolar fields between the atoms (without a sample's shape). Half the change in each element's spin–orbit energy is Sc +0.002, V −0.002, Fe +0.096. That splits what two elements cause together equally between them, and would add up to the first part if second order were exact.", "Orbital moments are means over a site's atoms, projected on orthogonalised (Löwdin) atomic orbitals, in second variation, and positive where parallel to the atom's spin.", "The dipolar part is summed over the spin density of the run without spin–orbit coupling. It leaves out each atom's field on itself, taking an atom to be all the points that lie nearest to it. With touching spheres as the atoms, it would be −0.081 meV per magnetic atom, in place of −0.077.", "In its projected form, r²SCAN sees the spin density only along the direction that is being tested, so a tilt of the spins away from that direction has no exchange field. Symmetry lets the spins cant when they lie along some of these directions. The projected form leaves out the energy of that canting, which can exceed the whole anisotropy, and reverse its sign.", "The finest k-mesh has 2,560 points. The directions' energies are summed on it by tetrahedra, which have no smearing but converge more slowly with the k-mesh. The density, the spin and orbital moments and the elements' shares have a Gaussian smearing of 0.1 eV. The PAW data and the cutoff, of 561 eV, are the defaults of the DFT code."]}, "run_times": {"this_property": ["r²SCAN single point (12 atoms, 320 k-points, spin-polarised): 26 s on 4 vCPUs (Intel Xeon).", "NumPy and SciPy, dipolar sum over the spin density: 8 s on 4 vCPUs (Intel Xeon).", "r²SCAN single point with force-theorem magnetic anisotropy, continued from the converged state (12 atoms, 320 k-points, 2,560-point k-mesh for the non-self-consistent bands, spin-polarised): 3.6 min on 4 vCPUs (Intel Xeon).", "Together these used 17 vCPU-minutes."]}}